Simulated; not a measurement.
{"material": "amorphous Sn₇₂In₁₉Zn₉ oxide", "family": "amorphous oxide semiconductors", "design": {"base": "Sn", "second": "Zn", "second_percent": 9, "third": "In", "third_percent": 19, "fourth": null, "fourth_percent": 0}, "nominal_atomic_percent": {"In": 6.75, "O": 64.48, "Sn": 25.58, "Zn": 3.2}, "method": "One cell of this glass, which learned potentials quenched from the melt and DFT then relaxed. One cell's values scatter about the glass's. Springs kept the hot anions from pairing. So fast a quench leaves more disorder than a real glass has, and the composition may really crystallise or unmix. VASP then calculated the cells in r²SCAN+rVV10 at one k-point, without spin. A cell counts as relaxed if no force is over 0.15 eV/Å. A learned potential proposes how the ions follow a strain or a field, and directions in which it slides are pinned. That can leave one cell's modulus a fifth too high. The moduli are Voigt's averages, an upper bound. Neighbours are counted within 1.32 times the cation's usual distance to its three nearest anions, and their means are over the cations. The mean bond length averages each kind of bond's median. The formation energy is from the elements' crystals and molecules, whose runs had their own cutoff and k-meshes, with no correction. The electrons' responses are plain r²SCAN's. The spectrum is of independent electrons on a finer mesh, with the empty bands raised by HSE06's shift. Tauc's line is fitted where α is 30,000 to 200,000 per cm, and no gap is given where it ends well below the cells' lowest transitions. The index is at 633 nm, from ε∞ in a finite field, with that spectrum's dispersion.", "check_against_measurements": {"summary": "Against measurements on dense films and bulk glasses of oxides and oxynitrides, this method's mean error, and its root-mean-square error in a change, were: density 1% low and 5% (45 cases); Young's modulus 18% low and 21% (29 cases); index 1% high and 3% (34 cases); dielectric constant κ 3% low and 37% (76 cases); Tauc gap 13% low and 23% (31 cases, and 1 with no value). Over amorphous materials of all sorts, they were 1% high and 2% for 50 bond lengths, and 1% high and 13% for 53 coordination numbers. No formation energy or thermal conductivity was compared.", "properties": {"density": {"bar": "met", "least_change_taken_as_resolved": "12%"}, "Young's modulus": {"bar": "missed, with an error in a change of 21% (23% among films), against a bar of 11% and 64% for predicting no change", "least_change_taken_as_resolved": "26%"}, "refractive index": {"bar": "missed, with an error in a change of 4.1% among films, against a bar of 3.5% and 19% for predicting no change", "least_change_taken_as_resolved": "7%"}, "dielectric constant κ": {"bar": "missed, with an error in a change of 37% (45% among films), against a bar of 15% and 90% for predicting no change", "least_change_taken_as_resolved": "57%"}, "mean bond length": {"bar": "missed, with an error in a change of 2.7% among films, against a bar of 2% and 22% for predicting no change", "least_change_taken_as_resolved": "4%"}, "mean coordination number": {"bar": "missed, with an error in a change of 13% (15% among films), against a bar of 10% and 69% for predicting no change", "least_change_taken_as_resolved": "17%"}}}, "atoms_in_the_cell": {"In": 6, "O": 64, "Sn": 26, "Zn": 3}, "density_g_per_cm3": 6.556, "youngs_modulus_gpa": 130.462, "mean_coordination": 5.714, "mean_bond_length_angstrom": 2.081, "formation_energy_ev_per_atom": -1.753, "bulk_modulus_gpa": 114.592, "shear_modulus_gpa": 49.785, "failures": [], "structure_from_the_learned_potential": {"cubic_cell_side_angstrom": 10.833, "positions_angstrom": {"In": [[10.001, 1.216, 0.57], [7.011, 4.761, 3.943], [0.24, 9.896, 3.563], [1.685, 4.506, 7.746], [8.341, 1.755, 3.65], [5.9, 9.445, 8.226]], "O": [[8.741, 6.073, 4.241], [4.753, 7.945, 9.348], [4.91, 3.157, 6.138], [5.365, 5.249, 7.943], [6.91, 8.215, 1.505], [2.312, 9.443, 4.846], [2.787, 4.469, 5.936], [6.871, 0.193, 3.09], [2.286, 8.596, 10.075], [1.344, 4.424, 0.962], [8.654, 6.063, 7.256], [7.619, 3.068, 5.095], [9.491, 8.374, 6.694], [0.215, 2.616, 9.76], [1.562, 1.559, 1.935], [7.986, 10.09, 8.505], [0.472, 5.968, 6.362], [5.325, 1.953, 0.327], [3.03, 0.392, 10.483], [7.33, 3.17, 2.458], [7.399, 6.892, 9.604], [9.95, 3.09, 1.45], [5.991, 0.994, 8.179], [5.714, 10.085, 10.227], [4.225, 10.192, 1.852], [10.537, 10.706, 5.39], [8.122, 10.632, 0.447], [4.987, 8.621, 4.188], [10.8, 3.433, 6.937], [1.663, 9.469, 2.12], [2.647, 6.894, 3.696], [5.015, 0.525, 5.532], [2.363, 1.566, 4.923], [2.48, 4.087, 3.18], [7.612, 3.31, 7.716], [7.664, 0.522, 5.678], [0.089, 7.893, 4.274], [6.314, 5.498, 2.012], [8.039, 8.888, 4.214], [1.251, 8.144, 7.399], [10.804, 10.395, 10.538], [9.583, 0.334, 2.649], [0.352, 5.49, 9.099], [9.209, 5.856, 1.158], [0.129, 5.038, 3.481], [1.83, 0.914, 7.366], [6.161, 4.473, 10.281], [9.822, 8.578, 1.91], [0.934, 6.892, 1.409], [10.171, 7.939, 9.801], [2.992, 3.248, 8.898], [6.76, 8.857, 6.431], [6.482, 6.069, 5.598], [2.898, 5.926, 8.878], [4.846, 4.758, 4.109], [3.755, 7.558, 1.408], [8.441, 1.892, 10.013], [3.494, 7.094, 6.383], [9.849, 1.121, 7.446], [4.479, 2.342, 2.741], [10.491, 2.586, 4.346], [3.958, 4.619, 0.803], [3.838, 9.637, 7.568], [8.909, 4.433, 9.589]], "Sn": [[3.162, 10.832, 6.134], [3.656, 3.132, 4.493], [4.231, 4.633, 9.591], [2.637, 5.772, 1.918], [3.044, 7.848, 8.286], [8.002, 7.362, 5.672], [8.984, 10.291, 6.762], [4.068, 9.177, 0.054], [0.735, 3.256, 2.651], [6.486, 2.055, 6.528], [1.657, 7.377, 5.449], [6.737, 0.929, 10.09], [5.702, 3.617, 1.419], [3.477, 1.197, 1.4], [10.472, 4.585, 10.816], [4.621, 5.432, 6.043], [0.479, 1.65, 6.001], [10.169, 6.711, 2.783], [6.283, 9.969, 4.722], [0.672, 8.671, 0.446], [7.328, 6.517, 0.677], [8.063, 9.645, 2.2], [9.438, 2.772, 8.497], [10.394, 7.006, 8.012], [3.392, 8.719, 3.077], [7.309, 5.177, 8.56]], "Zn": [[2.031, 1.541, 9.275], [10.272, 4.652, 5.269], [9.07, 9.509, 9.92]]}}, "structure_relaxed_by_dft": {"cubic_cell_side_angstrom": 10.816, "positions_angstrom": {"In": [[9.991, 1.215, 0.565], [6.998, 4.76, 3.935], [0.251, 9.9, 3.553], [1.68, 4.494, 7.741], [8.337, 1.761, 3.627], [5.908, 9.405, 8.228]], "O": [[8.73, 6.067, 4.237], [4.755, 7.915, 9.345], [4.908, 3.149, 6.123], [5.347, 5.23, 7.926], [6.878, 8.234, 1.462], [2.318, 9.43, 4.843], [2.78, 4.456, 5.931], [6.854, 0.198, 3.086], [2.291, 8.584, 10.066], [1.352, 4.401, 0.951], [8.64, 6.058, 7.247], [7.621, 3.07, 5.081], [9.48, 8.365, 6.68], [0.219, 2.615, 9.745], [1.554, 1.537, 1.945], [7.98, 10.064, 8.482], [0.47, 5.964, 6.354], [5.31, 1.958, 0.322], [3.029, 0.382, 10.469], [7.314, 3.162, 2.441], [7.376, 6.895, 9.572], [9.925, 3.088, 1.449], [5.995, 0.992, 8.158], [5.706, 10.071, 10.218], [4.215, 10.18, 1.867], [10.533, 10.688, 5.387], [8.11, 10.628, 0.447], [4.991, 8.592, 4.174], [10.778, 3.433, 6.925], [1.666, 9.44, 2.115], [2.642, 6.873, 3.703], [4.998, 0.524, 5.508], [2.357, 1.563, 4.923], [2.471, 4.078, 3.179], [7.6, 3.31, 7.697], [7.654, 0.512, 5.669], [0.088, 7.897, 4.264], [6.309, 5.506, 2.007], [8.019, 8.86, 4.196], [1.248, 8.149, 7.394], [10.802, 10.384, 10.517], [9.574, 0.335, 2.644], [0.35, 5.485, 9.088], [9.187, 5.86, 1.152], [0.127, 5.031, 3.474], [1.822, 0.908, 7.366], [6.155, 4.45, 10.256], [9.8, 8.565, 1.898], [0.927, 6.866, 1.4], [10.148, 7.919, 9.792], [2.99, 3.229, 8.895], [6.733, 8.825, 6.417], [6.473, 6.055, 5.602], [2.887, 5.917, 8.879], [4.836, 4.755, 4.088], [3.754, 7.531, 1.406], [8.428, 1.892, 9.992], [3.484, 7.081, 6.379], [9.834, 1.122, 7.441], [4.469, 2.339, 2.736], [10.474, 2.573, 4.34], [3.955, 4.624, 0.801], [3.847, 9.618, 7.559], [8.89, 4.433, 9.58]], "Sn": [[3.159, 10.816, 6.137], [3.65, 3.124, 4.487], [4.225, 4.623, 9.574], [2.625, 5.757, 1.922], [3.041, 7.839, 8.28], [7.988, 7.349, 5.667], [8.981, 10.281, 6.748], [4.071, 9.155, 0.067], [0.729, 3.245, 2.649], [6.487, 2.055, 6.508], [1.648, 7.376, 5.446], [6.72, 0.935, 10.072], [5.691, 3.623, 1.416], [3.472, 1.195, 1.396], [10.457, 4.589, 10.803], [4.61, 5.426, 6.024], [0.481, 1.652, 5.995], [10.15, 6.706, 2.782], [6.271, 9.951, 4.715], [0.67, 8.652, 0.44], [7.313, 6.526, 0.666], [8.048, 9.638, 2.195], [9.422, 2.776, 8.484], [10.376, 7.0, 7.999], [3.39, 8.694, 3.077], [7.293, 5.17, 8.54]], "Zn": [[2.008, 1.524, 9.276], [10.241, 4.641, 5.263], [9.056, 9.498, 9.91]]}}, "run_times": ["melt and quench on the learned potential PET-MAD-S 1.6 (with VASP's single points, to correct its pressure), 6 runs (96 to 104 atoms): 4,121 to 6,704 s each on 16 vCPUs (AMD EPYC, Intel Xeon).", "r²SCAN+rVV10 relaxation in VASP, 6 runs (96 to 104 atoms): 675 to 2,592 s each on 16 vCPUs (AMD EPYC, Intel Xeon).", "r²SCAN response to a field in VASP, 4 runs (96 to 101 atoms): 2,647 to 3,342 s each on 16 vCPUs (AMD EPYC).", "r²SCAN+rVV10 force constants in VASP, 4 runs (96 to 101 atoms): 1,577 to 1,979 s each on 16 vCPUs (AMD EPYC, Intel Xeon).", "r²SCAN+rVV10 elastic constants in VASP, 6 runs (96 to 104 atoms): 2,168 to 5,260 s each on 16 vCPUs (AMD EPYC, Intel Xeon).", "HSE06 levels in VASP, 4 runs (96 to 101 atoms): 222 to 419 s each on 16 vCPUs (AMD EPYC, Intel Xeon).", "r²SCAN optical spectrum in VASP, 4 runs (96 to 101 atoms): 1,029 to 2,933 s each on 16 vCPUs (AMD EPYC, Intel Xeon)."]}